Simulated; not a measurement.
{"formula": "Ca3MgSe4", "space_group": "P4/mmm", "property": "spin–orbit splittings at the band edges", "method": {"name": "r²SCAN with spin–orbit coupling", "program": "dft", "known_error": "In our tests on 11 semiconductors with no atom heavier than tellurium, r²SCAN's split-off energies were typically 5% under the measured ones (in Carrier and Wei, arXiv:cond-mat/0403409), while its gaps are usually too narrow, and its spin splittings have had only one test against measurement (Sakano et al., arXiv:1205.3005)."}, "notes": ["The bands, and so the gap, were made self-consistent with spin–orbit coupling, with no atom moved.", "The crystal has an inversion, which with time reversal keeps every level twofold, so no band's spins are split.", "The remaining notes are on the crystal's structure and ground state.", "The gap in r²SCAN+rVV10 is typically 20 to 30% too narrow, by our tests."], "structure": {"cell": {"a": 4.118, "c": 11.569}, "sites": [["Ca", "1a", 0, 0, 0], ["Ca", "2h", 0.5, 0.5, 0.2546], ["Mg", "1b", 0, 0, 0.5], ["Se", "1c", 0.5, 0.5, 0], ["Se", "1d", 0.5, 0.5, 0.5], ["Se", "2g", 0, 0, 0.2596]], "relaxed_in": "r²SCAN+rVV10", "starting_structure": "a calculated one, made by putting other elements into a structure from the Materials Project or the Crystallography Open Database and relaxing it with the learned potential PET-OMat"}, "values": {"r²SCAN_gap_without_the_coupling_eV": 2.48, "r²SCAN_gap_with_the_coupling_eV": 2.34, "valence_top_at": "Γ", "conduction_bottom_at": "Γ", "valence_split_off_energy_eV": 0.4, "valence_spin_splitting_meV": 0, "valence_spin_splitting_coefficient_α_eV_Å": 0, "conduction_spin_splitting_meV": 0, "conduction_spin_splitting_coefficient_α_eV_Å": 0}, "ground_state": {"method": "r²SCAN+rVV10", "program": "dft", "energy_above_hull_meV_per_atom": 34, "magnetic_order": "none"}, "notes_on_the_results": {"notes": ["Without the coupling, the valence edge at Γ has three levels within 42 meV. With it, the second pair of levels there lies 30 meV lower than the first, and the third 417 meV lower. That fits one threefold level which the crystal field has split, with a split-off energy of 401 meV, though the levels' orbitals weren't examined.", "Without the coupling, the conduction edge isn't a threefold level that lies clear of the other bands, so it gets no split-off energy."]}, "run_times": {"this_property": ["r²SCAN single point, 2 runs (8 atoms): 3 s (50 k-points) and 5 s (196 k-points) on 4 vCPUs.", "r²SCAN single point with band energies, 3 runs (8 atoms, 50 k-points): from 4 s (bands at 5 k-points) to 6 s (bands at 7 k-points) on 4 vCPUs, summing to 16 s.", "r²SCAN+SOC single point with band energies (8 atoms, 50 k-points, with a search for the band edges over many further k-points): 12 s on 16 vCPUs (AMD EPYC).", "Together these used 4.8 vCPU-minutes."]}}